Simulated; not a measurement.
{"formula": "SrCaCuAu", "space_group": "Amm2", "property": "plasma frequency and Fermi velocity", "method": {"name": "r²SCAN", "program": "The DFT code and BoltzTraP2 26.3.1", "known_error": "In our tests on 28 metals, its plasma frequencies missed the measured ones by 13% in the median and were mostly too high, most of all in the magnets Fe and FeSn, at 1.7 and 2.6 times the measured."}, "notes": ["BoltzTraP2 interpolated the bands from 335 irreducible k-points. The sums over the Fermi surface are at 300 K, without spin–orbit coupling. The plasma frequency is Drude's, unscreened. All electrons are taken to have one mean free path λ, which isn't calculated. Correlations that make electrons heavier are left out."], "values": {"plasma_frequency_eV": 4.25, "rms_fermi_velocity_1e5_m_per_s": 5.53, "resistivity_times_mean_free_path_1e-16_ohm_m2": 16.9, "lowest_plasma_frequency_eV": 3.55, "highest_plasma_frequency_eV": 5.04, "resistivity_times_mean_free_path_along_best_axis_1e-16_ohm_m2": 13.1, "resistivity_times_mean_free_path_along_worst_axis_1e-16_ohm_m2": 22.8}, "structure": {"cell": {"a": 4.474, "b": 4.292, "c": 11.114}, "sites": [["Sr", "2a", 0, 0, 0], ["Ca", "2b", 0.5, 0, 0.2832], ["Cu", "2a", 0, 0, 0.7103], ["Au", "2b", 0.5, 0, 0.5835]], "relaxed_in": "r²SCAN", "starting_structure": "a calculated one from the Alexandria database"}, "ground_state": {"method": "r²SCAN", "program": "dft", "energy_above_hull_meV_per_atom": 40, "magnetic_order": "none"}, "notes_on_the_results": {"notes": ["The plasma frequency is 5.04 eV along a, 4.03 along b and 3.55 along c, with a root mean square of 4.25. On their own k-mesh, these sums have 0.60 states per eV and atom at the Fermi level.", "The resistivity times λ is 13.1 × 10⁻¹⁶ Ω m² along a, 17.4 along b and 22.8 along c, with a harmonic mean of 16.9."]}, "run_times": {"this_property": ["r²SCAN single point with band energies, 3 runs (4 atoms, 400 k-points): from 20 s (bands at 136 k-points) to 34 s (bands at 320 k-points) on 4 vCPUs (AMD EPYC), summing to 76 s.", "BoltzTraP2, band interpolation and Boltzmann transport, 2 runs (4 atoms, 4 bands): 6 s (335 irreducible k-points) and 9 s (136 irreducible k-points) on 4 vCPUs (AMD EPYC).", "Together these used 6.1 vCPU-minutes."]}}